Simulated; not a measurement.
{"formula": "Y2C", "space_group": "Fd-3m", "property": "optical response and colour of a metal", "method": {"name": "r²SCAN", "program": "dft", "known_error": "In our tests on 21 metals, its reflectance near 633 nm missed the measured one by 4 percentage points in the median, but by 19 to 28 in copper, TiN and AuAl₂, and in an earlier test by 38 in VN."}, "notes": ["The spectrum is that of independent particles, without local fields or spin–orbit coupling. The free electrons' damping isn't calculated, but taken as 0.1 eV. The transitions between bands are smeared by 0.1 eV, and their lifetimes, which would smooth peaks and dips, are left out.", "A reflectance is a flat surface's at normal incidence, and the colour is that of its mirror reflection in daylight. They and ε are means over polarisations. The film is free-standing and has that mean ε, and the sunlight is AM1.5G. The sphere is far smaller than the wavelength, and a value for a range is a mean over photon energy. The dip is the lowest clear local minimum from 390 to 750 nm, and its place is only rough.", "These are the figures of the magnetic order that is given, and can change much with that order. The plasma energy and colour can be far off if the moments are false.", "The lowest plasmon is taken as the first energy at which ε₁ rises through zero with an ε₂ under 2, or under 5 if that zero is sharp. The strongest peak of energy loss can lie far higher. Over 8 eV ε₁ often grazes zero, so the plasmon can be many eV wide, and another zero could have counted. Its energy hasn't been tested against measurement."], "caution": "The crystal's structure or ground state is in some doubt; see the notes after the results.", "values": {"unscreened_plasma_energy_of_free_electrons_eV": 2.13, "lowest_plasmon_eV": 12.57, "interband_onset_eV": null, "reflectance_percent": {"450 nm": 29, "550 nm": 44, "633 nm": 37, "650 nm": 36}, "permittivity_at_633_nm": {"ε1": 7.5, "ε2": 10}, "dip_in_reflectance": {"wavelength_nm": 420, "reflectance_percent": 27}, "interband_ε2": {"0.5 eV": 14, "0.75 eV": 20, "1 eV": 14, "1.25 eV": 8.4, "1.5 eV": 8.9, "2 eV": 11, "3 eV": 6.0, "5 eV": 4.8}, "colour_CIELAB": {"L*": 70, "a*": -9, "b*": 15, "C*": 18}, "sunlight_absorbed_by_an_opaque_piece_percent": 62, "daylight_through_a_10_nm_film_percent": 37, "absorption_of_a_small_sphere_in_water_um2_per_um3": {"400 to 700 nm": 19, "700 to 1350 nm": 7.9}, "mean_interband_ε2_from_800_to_2500_nm": 13}, "structure": {"origin_choice": 2, "cell": {"a": 10.341}, "sites": [["Y", "32e", 0.2402, 0.2402, 0.2402], ["C", "16c", 0, 0, 0]], "relaxed_in": "r²SCAN", "starting_structure": "a calculated one from the Alexandria database"}, "ground_state": {"method": "r²SCAN", "program": "dft", "energy_above_hull_meV_per_atom": 17, "magnetic_order": "ferromagnetic"}, "notes_on_the_results": {"notes": ["The mean ε₁ first rises through zero at 0.44 eV, but with an ε₂ of 17 that is too damped to count as a plasmon. The lowest zero that is sharp, or has little loss, is the plasmon at 12.57 eV.", "Up to 8 eV, the mean ε₂ of the transitions between bands has local peaks of 20 at 0.8 eV, 13 at 2.2 eV, 7.4 at 3.6 eV and 6.3 at 7.1 eV. It is already over 1 at 0.3 eV, the lowest energy that is looked at, so no onset is given. A clear window, in which it stays under 1 just above the plasmon, is looked for only where the plasmon lies under 5 eV.", "Between 0.5 and 5 eV, a small sphere of it in water absorbs with its most prominent peak at 2.56 eV, where its cross-section for each volume is 28 μm² per μm³ and ε is 0.96 + 7.1i. By 5 eV that cross-section has risen further, to 54. The sphere's plasmon needs ε₁ near −3.5 and a small ε₂.", "The remaining notes are on the crystal's structure and ground state.", "The crystal lies 17 meV per atom above another structure of this formula, a measured one (COD 1531888) in space group R-3m.", "DFT often gives a metal weak moments that the real one lacks, so this one's may not be real."]}, "run_times": {"this_property": ["r²SCAN single point with independent-particle optics (12 atoms, 7×7×7 k-mesh, 118 empty bands, spin-polarised): 11 min on 4 vCPUs (AMD EPYC)."]}}